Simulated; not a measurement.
{"material": "amorphous Pb₄₂Ge₂₅Bi₂₁Nb₁₂ oxide", "nominal_atomic_percent": {"Bi": 8.28, "Ge": 9.86, "Nb": 4.73, "O": 60.55, "Pb": 16.57}, "how_its_cells_were_made": "The learned potential PET-MAD-S 1.6 cooled 6 melts of about 102 atoms (starting temperature 3600 to 4200 K) at 80 to 92 K/ps, with its pressure corrected to DFT's, to 45% of their starting temperature, and then to 300 K in a few ps. VASP, in r²SCAN+rVV10 without spin, then relaxed each glass's atoms and volume at 0 K. Springs kept the hot anions from pairing. So fast a quench leaves more disorder than a real glass has, and the composition may really crystallise or unmix.", "cell": "Number 5 of 6. One cell's values scatter about the glass's.", "atoms_in_the_cell": {"Bi": 9, "Ge": 10, "Nb": 5, "O": 63, "Pb": 17}, "structure": {"method": "A learned potential's quench, last relaxed in r²SCAN+rVV10 by our DFT code.", "cubic_cell_side_angstrom": 12.258, "positions_angstrom": {"Bi": [[3.46, 11.18, 7.27], [2.42, 4.48, 9.04], [11.08, 11.23, 5.03], [0.74, 10.05, 10.19], [1.47, 5.33, 5.8], [7.49, 6.09, 9.31], [6.76, 10.0, 7.63], [9.77, 11.71, 8.81], [11.15, 0.14, 0.18]], "Ge": [[4.54, 8.54, 2.47], [8.23, 4.89, 4.08], [4.53, 10.91, 10.66], [11.73, 3.53, 4.24], [9.16, 6.49, 6.73], [11.1, 8.7, 2.52], [8.23, 8.68, 10.43], [11.84, 8.53, 7.32], [9.34, 10.81, 2.36], [5.75, 1.31, 1.46]], "Nb": [[0.81, 1.17, 10.15], [4.49, 2.68, 7.15], [6.93, 10.51, 0.71], [7.34, 3.81, 12.04], [2.81, 7.73, 8.11]], "O": [[2.86, 6.1, 4.41], [4.33, 3.77, 8.73], [9.11, 6.09, 5.01], [7.91, 10.29, 5.81], [7.18, 3.48, 10.24], [9.0, 1.05, 9.97], [11.5, 9.39, 8.8], [1.43, 11.84, 9.28], [11.98, 1.7, 8.72], [9.15, 7.28, 9.88], [10.18, 9.58, 3.83], [10.16, 7.36, 1.93], [2.29, 4.04, 1.47], [5.35, 11.19, 6.32], [0.91, 7.35, 7.36], [9.72, 12.18, 3.38], [9.11, 3.25, 0.16], [9.28, 5.02, 7.69], [4.45, 3.64, 5.63], [8.64, 3.29, 4.68], [6.7, 1.81, 0.08], [4.04, 1.77, 1.36], [8.16, 9.0, 12.15], [6.25, 10.8, 11.2], [5.72, 11.79, 1.52], [6.2, 2.08, 7.29], [1.24, 3.2, 4.41], [0.95, 12.25, 11.95], [5.36, 8.3, 3.99], [12.21, 9.67, 6.06], [3.65, 9.53, 11.26], [11.12, 11.48, 10.56], [11.29, 2.65, 2.78], [3.4, 1.1, 7.1], [11.26, 3.03, 5.86], [6.36, 1.98, 2.96], [4.17, 8.46, 7.13], [5.75, 9.05, 1.22], [1.91, 3.51, 7.21], [2.07, 9.38, 8.63], [11.62, 5.21, 3.78], [2.11, 2.44, 10.12], [3.26, 6.92, 9.72], [0.48, 8.4, 2.89], [11.67, 1.97, 11.4], [0.5, 11.37, 3.89], [8.76, 4.88, 2.4], [7.84, 9.88, 2.54], [7.64, 11.98, 7.88], [7.68, 5.71, 11.74], [10.43, 7.67, 6.75], [7.64, 7.18, 7.28], [4.76, 11.06, 8.93], [3.88, 0.08, 11.36], [8.51, 11.63, 0.92], [6.6, 8.04, 9.97], [4.0, 7.04, 1.72], [8.52, 10.1, 9.47], [3.28, 9.73, 2.49], [6.54, 5.29, 4.06], [10.73, 10.11, 1.43], [5.8, 4.2, 0.89], [2.96, 5.89, 7.26]], "Pb": [[1.47, 2.21, 2.36], [1.8, 9.58, 4.29], [10.87, 5.16, 1.64], [7.79, 7.03, 1.35], [4.68, 7.55, 11.48], [7.77, 8.59, 4.44], [4.96, 3.86, 3.24], [3.79, 3.48, 12.17], [1.98, 6.24, 2.28], [0.85, 1.66, 6.64], [4.93, 6.58, 5.52], [8.9, 2.05, 2.53], [2.93, 11.72, 1.03], [7.04, 0.24, 5.66], [9.23, 2.95, 6.82], [6.7, 1.15, 9.71], [10.04, 3.03, 10.28]]}}, "density": {"method": "The volume that VASP's r²SCAN+rVV10 gave after the learned potential's quench.", "known_error": "It was 4% from the measured density (root mean square) in 45 oxide glasses and dense films.", "g_per_cm3": 6.85}, "thermal_conductivity": {"method": "Calculated by the harmonic theory of Allen and Feldman, in r²SCAN+rVV10 without spin, by our plane-wave PAW DFT code. That relaxed the cell's atoms again at its volume, to 0.003 eV/Å, and found its force constants by perturbation theory, at 500 eV and Γ. They were interpolated to 4×4×4 wavevectors, with the long-ranged forces of the Born charges. A mode's diffusivity sums its couplings to the others by the heat flux, and we gave that sum's delta function a Gaussian's standard deviation of 0.78 meV, which is four spacings of the lower half of the modes. The modes have Bose–Einstein statistics, and the structure is frozen at every temperature. Anharmonicity, the long free paths of sound waves, any electrons' heat and a film's interfaces are left out.", "known_error": "It usually reads low, and it failed its check on films. For about 55 bulk oxide glasses at room temperature, it gave a median 0.8 of the measured value, and 0.65 to 1.1 for eight in ten. About a quarter of those were measured as diffusivities, which we multiplied by our own heat capacities. For 19 oxide and nitride films the median was 0.8 too, but that range was 0.5 to 1.6, and it predicted the changes between one laboratory's films no better than assuming none. In–Zn and In–Ga–Zn oxides read 0.45 to 0.75, and no oxide of Hf or Zr could be checked. Other temperatures are nearly unchecked, and the cold values can be much lower still, as Si₃N₄'s was at 100 K.", "at_300_k_w_per_m_k": 0.376, "along_x_y_and_z_at_300_k_w_per_m_k": [0.377, 0.395, 0.357], "by_temperature_w_per_m_k": {"100 K": 0.232, "150 K": 0.289, "200 K": 0.329, "250 K": 0.356, "300 K": 0.376, "400 K": 0.401, "500 K": 0.414, "600 K": 0.423}}, "dielectric_response": {"method": "Perturbation theory in r²SCAN+rVV10 by our DFT code, on a shifted 2×2×2 mesh, with the ions' part from the harmonic modes at Γ. One soft mode can dominate that part in a cell.", "known_error": "These weren't themselves checked against measurements. In 356 oxide cells both constants were a median 2% above those of a method in VASP, whose static constant erred by about 25% against measured oxides. That one was 1.6 to 1.8 times too high for five of nine films with much La or Zr, and only 0.4 to 0.6 of the four highest measured constants, those of Nb₂O₅, SrTa₂O₆, LaLuO₃ and a bismuth borate.", "electronic_dielectric_constant": 4.38, "static_dielectric_constant": 18.2, "mean_born_charges_e": {"Bi": 3.83, "Ge": 3.45, "Nb": 5.24, "O": -2.32, "Pb": 3.01}}, "run_times": ["r²SCAN+rVV10 relaxation, perturbation theory with a field and Allen–Feldman sums in our DFT code (104 atoms): 1,102 s on 16 vCPUs (AMD EPYC)."]}